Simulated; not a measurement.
{"formula": "C12H12Cl3NO2", "space_group": "P-1", "property": "spin–orbit splittings at the band edges", "method": {"name": "r²SCAN with spin–orbit coupling", "program": "dft", "known_error": "In our tests on 11 semiconductors with no atom heavier than tellurium, r²SCAN's split-off energies were typically 5% under the measured ones (in Carrier and Wei, arXiv:cond-mat/0403409), while its gaps are usually too narrow, and its spin splittings have had only one test against measurement (Sakano et al., arXiv:1205.3005)."}, "notes": ["The bands, and so the gap, were made self-consistent with spin–orbit coupling, with no atom moved.", "The crystal has an inversion, which with time reversal keeps every level twofold, so no band's spins are split.", "Coordinates of k are in the reciprocal axes of the conventional cell."], "caution": "The crystal's structure or ground state is in some doubt; see the notes after the results.", "values": {"r²SCAN_gap_without_the_coupling_eV": 1.05, "r²SCAN_gap_with_the_coupling_eV": 1.05, "valence_top_at": "zone-boundary point k = (0.5, 0, 0.5)", "conduction_bottom_at": "near k = (0.02, −0.42, 0.19)", "valence_spin_splitting_meV": 0, "valence_spin_splitting_coefficient_α_eV_Å": 0, "conduction_spin_splitting_meV": 0, "conduction_spin_splitting_coefficient_α_eV_Å": 0}, "structure": {"cell": {"a": 6.79, "b": 9.192, "c": 10.514, "alpha": 71.54, "beta": 84.14, "gamma": 83.84}, "sites": [["C", "2i", 0.0279, 0.4507, 0.2861], ["C", "2i", 0.0371, 0.7744, 0.5038], ["C", "2i", 0.0607, 0.4349, 0.8386], ["C", "2i", 0.1224, 0.659, 0.6281], ["C", "2i", 0.2196, 0.101, 0.9716], ["C", "2i", 0.2711, 0.937, 0.0153], ["C", "2i", 0.2739, 0.1963, 0.8449], ["C", "2i", 0.3041, 0.5641, 0.5903], ["C", "2i", 0.371, 0.8682, 0.9121], ["C", "2i", 0.3683, 0.1213, 0.7416], ["C", "2i", 0.3888, 0.4496, 0.7144], ["C", "2i", 0.4195, 0.9536, 0.7851], ["H", "2i", -0.0165, 0.7155, 0.4401], ["H", "2i", 0.0469, 0.6464, 0.1079], ["H", "2i", 0.0812, 0.5149, 0.3459], ["H", "2i", 0.0875, 0.1525, 0.4698], ["H", "2i", 0.0994, 0.4969, 0.9051], ["H", "2i", 0.1504, 0.8486, 0.4436], ["H", "2i", 0.1579, 0.3876, 0.2521], ["H", "2i", 0.1704, 0.7227, 0.6907], ["H", "2i", 0.2629, 0.5021, 0.5247], ["H", "2i", 0.4188, 0.6394, 0.5351], ["H", "2i", 0.4364, 0.5133, 0.7768], ["H", "2i", 0.5172, 0.3786, 0.6916], ["O", "2i", 0.2443, 0.8552, 0.1323], ["O", "2i", 0.3857, 0.1953, 0.6234], ["N", "2i", 0.2387, 0.3505, 0.7988], ["Cl", "2i", 0.1141, 0.1708, 0.0996], ["Cl", "2i", 0.4162, 0.6734, 0.9659], ["Cl", "2i", 0.474, 0.1212, 0.3367]], "relaxed_in": "r²SCAN+rVV10", "starting_structure": "a measured one from the Crystallography Open Database"}, "ground_state": {"method": "r²SCAN+rVV10", "program": "dft", "energy_above_hull_meV_per_atom": 303, "magnetic_order": "none"}, "notes_on_the_results": {"notes": ["Without the coupling, neither edge is a threefold level that lies clear of the other bands, so no split-off energy is given.", "The remaining notes are on the crystal's structure and ground state.", "Its volume ends 5% smaller than in the measured structure from which it began. The calculation leaves out thermal and zero-point expansion.", "In our tests on crystals of molecules, so narrow a gap in r²SCAN+rVV10 was typically 25 to 40% narrower than HSE06's, which may itself be too narrow."]}, "run_times": {"this_property": ["r²SCAN single point, 2 runs (60 atoms): 12 s (18 k-points) and 13 s (60 k-points) on 16 vCPUs.", "r²SCAN single point with band energies, 3 runs (60 atoms, 18 k-points): from 22 s (bands at 15 k-points) to 28 s (bands at 45 k-points) on 16 vCPUs, summing to 75 s.", "r²SCAN+SOC single point with band energies (60 atoms, 18 k-points, with a search for the band edges over many further k-points): 4.2 min on 16 vCPUs (Intel Xeon).", "Together these used 94 vCPU-minutes."]}}